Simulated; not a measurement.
{"formula": "In4Se3", "space_group": "Pnnm", "property": "Bader charges", "method": {"name": "r²SCAN+rVV10, with Bader's analysis of the density", "program": "our DFT code", "known_error": "In our tests on over 100 crystals, our DFT code's and VASP's mean charges of an element differed by 0.01 e in the median, and by about 0.3 e at most, in perchlorates, where our DFT code's match a calculation with all the electrons."}, "notes": ["Sites are numbered by element in the order of the structure's list, and are given only where an element's atoms differ by 0.05 e or more.", "A Bader charge is not an oxidation state: in a salt it's usually smaller, and in an alloy it also counts how the atoms share the space.", "Our own script averages the atoms' charges, and gives any maximum of the density on a bond between two like atoms of a non-metal or metalloid to those atoms."], "caution": "The crystal's structure or ground state is in some doubt; see the notes after the results.", "values": {"mean_charges_e": {"In": 0.68, "Se": -0.9}, "charges_of_unlike_sites_e": {"In1": 0.55, "In2": 0.61, "In3": 0.76, "In4": 0.79}, "mean_basin_volumes_Å3": {"In": 24.4, "Se": 32.1}}, "structure": {"cell": {"a": 12.369, "b": 15.305, "c": 4.098}, "sites": [["In", "4g", 0.0251, 0.1865, 0], ["In", "4g", 0.1048, 0.4253, 0], ["In", "4g", 0.1434, 0.0327, 0], ["In", "4g", 0.1607, 0.7099, 0], ["Se", "4g", 0.3432, 0.4241, 0], ["Se", "4g", 0.3484, 0.0957, 0], ["Se", "4g", 0.361, 0.7704, 0]], "relaxed_in": "r²SCAN+rVV10", "starting_structure": "a calculated one from the Materials Project"}, "ground_state": {"method": "r²SCAN+rVV10", "program": "our DFT code", "energy_above_hull_meV_per_atom": 9, "magnetic_order": "none"}, "notes_on_the_results": {"notes": ["The remaining notes are on the crystal's structure and ground state.", "In r²SCAN+rVV10, a gap as narrow as this crystal's is often half the real one, or less."]}, "run_times": {"this_property": ["Our DFT code, r²SCAN+rVV10 single point with Bader charges (28 atoms, 60 k-points): 20 s on 16 vCPUs (AMD EPYC)."]}}